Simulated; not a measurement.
{"what": "the Si 2p XPS line, atom by atom", "series": ["the Si 2p line in this stack, by the atom's bonds and depth, with typical atoms of the commonest and the most unlike bondings"], "stack": "amorphous HfO₂ on amorphous SiO₂ (model 2)", "model": "The clean cell has 225 atoms and is 11.0 × 11.0 Å in the plane. It repeats 12 Å of amorphous HfO₂ and 13 Å of amorphous SiO₂, with no vacuum. The periodic stack has 12 Å of amorphous HfO₂ and 13 Å of amorphous SiO₂, with two abrupt interfaces and no hydrogen. Both glasses were melted and quenched together, with walls to keep their cations from mixing, on the learned potential NEP89, and then annealed on the learned potential PET-MAD, while a restraint kept the layers from polarising along the normal. This one was chosen from 12 that r²SCAN relaxed, by their energies, gaps, built-in fields and odd coordinations. r²SCAN aged it by keeping whichever of 630 local disturbances lowered it, and relaxed its atoms and its period at a fixed area. It is one model of many possible local structures.", "method": "XPS binding energies by ΔSCF in VASP 6.6.1, with plane waves to 420 eV and PAW potentials, in the screened hybrid HSE06, the meta-GGA r²SCAN and the GGA PBEsol, each self-consistent. A binding energy is the total energy with one core electron taken from one atom, less the ground state's, with the atoms held. The valence electrons relax about the hole. The hole is spherical and has no spin, and the other core electrons are frozen, so there are no multiplets, spin–orbit splittings, satellites or widths. The structures were relaxed beforehand in our DFT code's HSE06. The runs have the one k-point (¼, ¼, ¼). The electron leaves the cell, and the hole's periodic images are removed by this study's own solution of Komsa and Pasquarello's model, with the layers' calculated optical permittivities. That leaves a lone hole at its nearest interface, with the thick layer on each side going on for ever, and with any layer of under 8.5 Å between them as it is. No layer has free carriers. The PAW files are Hf_sv_GW, O and Si_GW. VASP's warning from BRMIX comes once, as a charged cell's run starts from neutral atoms' densities, and is harmless there. Where mixing didn't settle, a run went on by direct minimisation, and any error from FEXCP is that first try's.", "known_errors": "Against measurements, this study's HSE06 values (r²SCAN's at metals) were off on average by 0.32 eV (28.4%) in 55 shifts of atoms at interfaces or defects (with the right sign in 50 of the 51 of 0.3 eV or more), 0.33 eV (12.1%) in 16 shifts between layers (with the right sign in 16 of the 16 of 0.3 eV or more) and 0.42 eV (42% of a typical shift of 1 eV) in 38 lines counted from another element's or from a metal's Fermi level. Our marks are 25% with nine right signs in ten for each of the first two groups, and 0.5 eV for the third. By those, the first misses. Without GeO₂'s values, whose miss led us to change Ge's PAW file, the first group was 0.29 eV (26.6%) off, and the first misses. 49 more measured values have no calculated one. A measured peak's assignment to a bonding is itself often inferred, and some were measured on another shell, as Ga's and Ge's 3d. Of the shifts in the first two groups, Si's 36 were 0.20 eV (10.8%) off. As a test of the frozen core, HSE06's shifts between gas molecules were set against all-electron ΔSCF in PySCF: Si 2p was, on average over 5 shifts, 0.26 eV (12%) too large. In r²SCAN, a cell of twice the area moved six shifts in three clean stacks by up to 0.04 eV (4% of a shift of 1 eV), and a 4 × 4 mesh of k-points by up to 0.01. A shift between two layers includes this model's interface dipole. Its error can only be judged from the band offsets, which have the functional's own error too. In our DFT code's HSE06 its barrier for holes from amorphous HfO₂ into amorphous SiO₂, as a mean over its interfaces, is 0.30 eV (30%) under the median of 2 laboratories' measurements.", "conventions": "A shift is positive where the binding energy is higher, and counts from a layer's mean line in the clean stack: Si 2p from that of the amorphous SiO₂. A mean line is that of the layer's regular inner atoms, with their mean initial state and the mean screening of up to three of them. A shift's initial-state part is that of the core's Kohn–Sham level in the ground state, and its final-state part is the rest, which comes from how the hole is screened. Each binding energy is calculated as a difference from the same line in a gas, and put on an absolute scale by the measured Si 2p at 107.3 eV in SiH₄ (as given in Ozaki, arXiv:1607.05544, 2016). A shift uses no measured value. The valence edge of amorphous HfO₂ is its bulk's, at the layer's middle in the clean stack, in each functional's own bands, and a crystal's includes spin–orbit coupling. Its distance from this cell's last filled level is our DFT code's, with r²SCAN's for PBEsol. A measurement from the Fermi level is higher by that level's height over the edge. An IAO charge is an atom's charge in our DFT code's intrinsic atomic orbitals, in HSE06, without the hole. Atoms keep their numbers in the clean stack. A depth counts from the plane that divides two layers, which an interface's own atoms can lie on either side of. Interface 1 is amorphous HfO₂ under amorphous SiO₂. Interface 2 is amorphous HfO₂ over amorphous SiO₂.", "mean_lines": [{"line": "Si 2p", "layer": "amorphous SiO₂", "inner_atoms": 19, "of_which_a_hole_counts_in_the_mean": 3, "shift_eV": "the zero", "Si 2p binding energy from the valence edge of amorphous HfO₂, eV": {"HSE06": 100.21, "r²SCAN": 100.94, "PBEsol": 101.04}, "standard_deviation_of_their_initial_state_shifts_in_PBEsol_eV": 0.17, "slope_of_the_layer's_initial_state_shifts_along_z_in_PBEsol_eV_per_nm": -0.34, "part of the line that is screening by the other layers, in the continuum model, eV": -0.11}], "atoms_with_a_hole": [{"atom": "Si133", "place": "6.1 Å into the amorphous SiO₂ from interface 2", "bonds_angstrom": {"O209": 1.594, "O88": 1.601, "O223": 1.605, "O89": 1.615}, "iao_charge": 1.85, "Si 2p shift, eV": {"HSE06": -0.03, "r²SCAN": -0.04, "PBEsol": -0.04}, "parts_of_PBEsol's_shift_eV": {"initial_state": -0.08, "final_state": 0.04}}, {"atom": "Si125", "place": "5.7 Å into the amorphous SiO₂ from interface 2", "bonds_angstrom": {"O209": 1.602, "O69": 1.616, "O57": 1.621, "O90": 1.636}, "iao_charge": 1.86, "Si 2p shift, eV": {"HSE06": 0.2, "r²SCAN": 0.19, "PBEsol": 0.2}, "parts_of_PBEsol's_shift_eV": {"initial_state": 0.2, "final_state": 0.0}}, {"atom": "Si129", "place": "4.4 Å into the amorphous SiO₂ from interface 2", "bonds_angstrom": {"O67": 1.597, "O170": 1.612, "O57": 1.618, "O178": 1.624}, "iao_charge": 1.84, "Si 2p shift, eV": {"HSE06": -0.23, "r²SCAN": -0.23, "PBEsol": -0.2}, "parts_of_PBEsol's_shift_eV": {"initial_state": -0.16, "final_state": -0.04}}, {"atom": "Si154", "place": "0.8 Å into the amorphous SiO₂ from interface 2", "bonds_angstrom": {"O160": 1.578, "O96": 1.605, "O116": 1.617, "O56": 1.65}, "iao_charge": 1.78, "Si 2p shift, eV": {"HSE06": -0.74, "r²SCAN": -0.75, "PBEsol": -0.73}, "parts_of_PBEsol's_shift_eV": {"initial_state": -0.36, "final_state": -0.37}}], "agreement_of_the_functionals_on_those_shifts": {"margin": 0.1, "all methods": {"on_each_atom's_sign": {"agree": 3, "disagree": 0, "too_close_to_tell": 1}, "on_each_pair's_order": {"agree": 6, "disagree": 0}}, "r²SCAN against HSE06": {"on_each_atom's_sign": {"agree": 3, "disagree": 0, "too_close_to_tell": 1}, "on_each_pair's_order": {"agree": 6, "disagree": 0}, "mean_difference": -0.0075, "mean_absolute_difference_as_percent_of_the_mean_size": 2.5, "mean_absolute_difference_in_changes_between_atoms_as_percent_of_their_mean_size": 1.0}, "PBEsol against HSE06": {"on_each_atom's_sign": {"agree": 3, "disagree": 0, "too_close_to_tell": 1}, "on_each_pair's_order": {"agree": 6, "disagree": 0}, "mean_difference": 0.0075, "mean_absolute_difference_as_percent_of_the_mean_size": 4.2, "mean_absolute_difference_in_changes_between_atoms_as_percent_of_their_mean_size": 4.3}}, "PBEsol's initial-state shifts of all the Si atoms, with no hole": [{"layer": "amorphous SiO₂", "bonded_to": "four O", "atoms": 35, "mean_eV": -0.03, "range_eV": [-0.76, 0.47]}], "median minutes for one hole on 32 CPUs, with each functional starting from the last one's orbitals": {"PBEsol": 4.8, "r²SCAN": 4.8, "HSE06": 27.2}, "run_times": ["single points of the ground state in VASP, in PBEsol, then r²SCAN, then HSE06 (225 atoms): 4,154 s on 32 vCPUs (AMD EPYC).", "single points with a core hole in VASP, in PBEsol, then r²SCAN, then HSE06, 4 runs (225 atoms): 1,655 to 2,426 s each on 32 vCPUs (AMD EPYC)."]}